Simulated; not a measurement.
{"formula": "Y2Ru3Rh", "space_group": "R-3m", "property": "orbital make-up of the electronic states", "method": {"name": "r²SCAN, with Löwdin's projections of the states", "program": "our DFT code", "known_error": "In our tests on 61 crystals, our DFT code and VASP agreed within 0.05 eV on a centre and 1 point on a share nine times in ten, but another choice of orbitals often changes a share by 10 to 60% of itself, and typically moves a centre by 0.1 eV, or by 0.3 for an early metal's d and 0.7 for a metal's p."}, "notes": ["Our DFT code projects the states on free atoms' orbitals, made orthogonal by Löwdin's method, and our own script averages over energy, so counts and shares are approximate.", "A shell's centre is the mean energy of the middle 80% of its filled states, over all its element's atoms, and its marks are the means around their 10% and 90% points. Its count includes its share of the bonds, so a formally empty shell has one too.", "Energies are from the Fermi level, and states are counted down to −12 eV, or −17 for Y 4d. A shell may have gaps between its marks, so its centre is a mean and needn't be a level. Weight in a distant band can pull a mark far out, and the centre too.", "Densities of states are of both spins, and are converged to about 5%, except beside narrow peaks and in dips. Those at the Fermi level are averaged over about 0.1 eV, so beside a steep edge they take in its tail.", "The rest of the states lies in shells that aren't named, such as most elements' outer s, or in no orbital, as between the atoms. Most metals' empty p shells aren't projected on, so their neighbours' counts and shares take in part of that weight.", "The d shell of Y is wide enough to take in part of the neighbours' states, so its weight in the filled states and at the Fermi level can be too high."], "structure": {"cell": {"a": 5.196, "c": 13.575}, "sites": [["Y", "6c", 0, 0, 0.3782], ["Ru", "9d", 0.5, 0, 0.5], ["Rh", "3a", 0, 0, 0]], "relaxed_in": "r²SCAN", "starting_structure": "a calculated one from the Alexandria database"}, "values": {"filled_shells": {"Y 4d": {"electrons_per_atom": 2.0, "centre_eV": -2.3, "lower_mark_eV": -4.2, "upper_mark_eV": -0.6}, "Ru 4d": {"electrons_per_atom": 7.3, "centre_eV": -2.49, "lower_mark_eV": -4.4, "upper_mark_eV": -0.5}, "Rh 4d": {"electrons_per_atom": 8.3, "centre_eV": -2.46, "lower_mark_eV": -4.1, "upper_mark_eV": -0.6}}, "states_at_the_fermi_level_per_eV_per_atom": 0.79, "mean_states_per_eV_per_atom_in_ranges_from_the_fermi_level": {"−1.5 to 0 eV": 1.16, "−0.3 to 0 eV": 1.1, "0 to 0.3 eV": 0.63, "0 to 1.5 eV": 0.79}, "shares_at_the_fermi_level_percent": {"Ru 4d": 71, "Rh 4d": 13, "Y 4d": 11, "the rest": 5}, "states_at_the_fermi_level_per_eV_per_atom_of_its_element": {"Y 4d": 0.25, "Ru 4d": 1.12, "Rh 4d": 0.61}}, "ground_state": {"method": "r²SCAN", "program": "our DFT code", "energy_above_hull_meV_per_atom": 26, "magnetic_order": "none"}, "notes_on_the_results": {"notes": ["Within 1.5 eV of the Fermi level the density of states, per eV and atom and averaged over about 0.1 eV, is highest (1.34) at −0.35 eV. Within 1.5 eV of the Fermi level it is lowest (0.60) at +0.15 eV."]}, "run_times": {"this_property": ["Our DFT code, r²SCAN single point with density of states (6 atoms, 8×8×8 k-mesh, 15×15×15 k-mesh for the density of states): 12 s on 16 vCPUs (AMD EPYC)."]}}